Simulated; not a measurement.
{"material": "amorphous Hf₆₅Al₃₀Sr₅ oxide", "family": "amorphous high-κ oxides", "design": {"base": "Hf", "second": "Al", "second_percent": 30, "third": "Sr", "third_percent": 5, "fourth": null, "fourth_percent": 0, "nitrogen": 0}, "nominal_atomic_percent": {"Al": 10.71, "Hf": 23.21, "O": 64.29, "Sr": 1.79}, "method": "The learned potential PET-MAD-S 1.6 cooled 6 melts of about 99 atoms (starting temperature 4300 to 4500 K) at 94 to 98 K/ps, with its pressure corrected to DFT's, to 45% of their starting temperature, and then to 300 K in a few ps. r²SCAN+rVV10 then relaxed each glass's atoms and volume at 0 K. Springs kept the hot anions from pairing. So fast a quench leaves more disorder than a real glass has, and the composition may really crystallise or unmix. VASP then calculated the cells in r²SCAN+rVV10 at one k-point, without spin. A cell counts as relaxed if no force is over 0.15 eV/Å. A learned potential proposes how the ions follow a strain or a field, and directions in which it slides are pinned. That can leave one cell's modulus a fifth too high. The moduli are Voigt's averages, an upper bound. Neighbours are counted within 1.32 times the cation's usual distance to its three nearest anions, and their means are over the cations. The mean bond length averages each kind of bond's median. The formation energy is from the elements' crystals and molecules, whose runs had their own cutoff and k-meshes, with no correction. The electrons' responses are plain r²SCAN's. The spectrum is of independent electrons on a finer mesh, with the empty bands raised by HSE06's shift. Tauc's line is fitted where α is 30,000 to 200,000 per cm, and no gap is given where it ends well below the cells' lowest transitions. The index is at 633 nm, from ε∞ in a finite field, with that spectrum's dispersion.", "check_against_measurements": {"summary": "Against measurements on dense films and bulk glasses of oxides and oxynitrides, this method's mean error, and its root-mean-square error in a change, were: density 1% low and 5% (45 cases); Young's modulus 18% low and 21% (29 cases); index 1% high and 3% (34 cases); dielectric constant κ 3% low and 37% (76 cases); Tauc gap 13% low and 23% (31 cases, and 1 with no value). Over amorphous materials of all sorts, they were 1% high and 2% for 50 bond lengths, and 1% high and 13% for 53 coordination numbers. No formation energy or thermal conductivity was compared.", "properties": {"density": {"bar": "met", "least_change_taken_as_resolved": "12%"}, "Young's modulus": {"bar": "missed, with an error in a change of 21% (23% among films), against a bar of 11% and 64% for predicting no change", "least_change_taken_as_resolved": "26%"}, "refractive index": {"bar": "missed, with an error in a change of 4.1% among films, against a bar of 3.5% and 19% for predicting no change", "least_change_taken_as_resolved": "7%"}, "dielectric constant κ": {"bar": "missed, with an error in a change of 37% (45% among films), against a bar of 15% and 90% for predicting no change", "least_change_taken_as_resolved": "57%"}, "Tauc gap": {"bar": "missed, with an error in a change of 23%, against a bar of 9% and 39% for predicting no change", "least_change_taken_as_resolved": "26%"}, "mean bond length": {"bar": "missed, with an error in a change of 2.7% among films, against a bar of 2% and 22% for predicting no change", "least_change_taken_as_resolved": "4%"}, "mean coordination number": {"bar": "missed, with an error in a change of 13% (15% among films), against a bar of 10% and 69% for predicting no change", "least_change_taken_as_resolved": "17%"}}}, "density_g_per_cm3": {"mean": 7.676, "standard_error": 0.083, "cells": 6}, "youngs_modulus_gpa": {"mean": 144.208, "standard_error": 5.539, "cells": 6}, "refractive_index": {"mean": 1.964, "standard_error": 0.011, "cells": 4}, "static_dielectric_constant": {"mean": 15.276, "standard_error": 0.252, "cells": 4}, "tauc_gap_ev": {"mean": 5.641, "standard_error": 0.069, "cells": 4}, "mean_coordination": {"mean": 5.953, "standard_error": 0.109, "cells": 6}, "mean_bond_length_angstrom": {"mean": 2.077, "standard_error": 0.009, "cells": 6}, "formation_energy_ev_per_atom": {"mean": -3.565, "standard_error": 0.005, "cells": 6}, "reuss_lower_bound_on_youngs_modulus_gpa": 133.674, "neighbours": {"Al": {"O": {"number": 4.609, "median_distance_angstrom": 1.805}}, "Hf": {"O": {"number": 6.384, "median_distance_angstrom": 2.106}}, "O": {"Al": {"number": 0.77, "median_distance_angstrom": 1.805}, "Hf": {"number": 2.3, "median_distance_angstrom": 2.106}, "Sr": {"number": 0.24, "median_distance_angstrom": 2.673}}, "Sr": {"O": {"number": 8.364, "median_distance_angstrom": 2.673}}}, "spectrum": {"note": "Near and below the gap it includes the defect states that so fast a quench leaves.", "photon_energy_ev": [4.6, 5.1, 5.6, 6.1, 6.6, 7.1, 7.6, 8.1, 8.6], "epsilon_2": [0.0, 0.0, 0.034, 0.256, 0.962, 2.071, 3.333, 4.099, 4.463]}, "notes_on_the_results": {"remarks": ["HSE06's highest filled and lowest empty levels at Γ, which may be a defect's, lie 5.45, 5.74, 5.40, 5.29 eV apart in the cells. It puts the six levels on each side of the gap 1.13 eV further apart, on average, than r²SCAN does.", "Tauc's line is fitted to the cells' mean r²SCAN spectrum of independent electrons, raised by that much, where α is 30,000 to 200,000 cm⁻¹. α first reaches 10,000 cm⁻¹ at 5.80 eV and 100,000 cm⁻¹ at 6.50 eV.", "The cells' own indices are 1.965, 1.932, 1.981, 1.979, and those cells' mean density is 7.620 g/cm³."]}, "run_times": ["melt and quench on the learned potential PET-MAD-S 1.6 (with VASP's single points, to correct its pressure), 6 runs (98 to 103 atoms): 6,760 to 7,296 s each on 4 vCPUs (AMD EPYC).", "r²SCAN+rVV10 relaxation in VASP, 6 runs (98 to 103 atoms): 274 to 2,003 s each on 16 vCPUs (AMD EPYC, Intel Xeon).", "r²SCAN response to a field in VASP, 4 runs (98 to 101 atoms): 1,526 to 2,131 s each on 16 vCPUs (AMD EPYC).", "r²SCAN+rVV10 force constants in VASP, 4 runs (98 to 101 atoms): 544 to 939 s each on 16 vCPUs (AMD EPYC, Intel Xeon).", "r²SCAN+rVV10 elastic constants in VASP, 6 runs (98 to 103 atoms): 772 to 1,251 s each on 16 vCPUs (AMD EPYC, Intel Xeon).", "HSE06 levels in VASP, 4 runs (98 to 101 atoms): 195 to 324 s each on 16 vCPUs (AMD EPYC).", "r²SCAN optical spectrum in VASP, 4 runs (98 to 101 atoms): 759 to 1,265 s each on 16 vCPUs (AMD EPYC)."]}